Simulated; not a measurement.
{"formula": "YPtSn3", "space_group": "I4mm", "property": "plasma frequency and Fermi velocity", "method": {"name": "r²SCAN", "program": "The DFT code and BoltzTraP2 26.3.1", "known_error": "In our tests on 28 metals, its plasma frequencies missed the measured ones by 13% in the median and were mostly too high, most of all in the magnets Fe and FeSn, at 1.7 and 2.6 times the measured."}, "notes": ["BoltzTraP2 interpolated the bands from 380 irreducible k-points. The sums over the Fermi surface are at 300 K, without spin–orbit coupling. The plasma frequency is Drude's, unscreened. All electrons are taken to have one mean free path λ, which isn't calculated. Correlations that make electrons heavier are left out.", "The remaining notes are on the crystal's structure and ground state.", "r²SCAN puts grey tin, the reference for Sn, about 0.1 eV per atom too far below white tin, the metal (against the real difference in Mehl et al., arXiv:2010.07168). So a metal's formation energy can be about 0.1 eV too high for each Sn atom, as our fit to measured intermetallics also finds, with a wide scatter. That changes its energy above the hull only where elemental Sn is a competing phase."], "caution": "The crystal's structure or ground state is in some doubt; see the notes after the results.", "structure": {"cell": {"a": 4.868, "c": 10.713}, "sites": [["Y", "2a", 0, 0, 0], ["Pt", "2a", 0, 0, 0.3096], ["Sn", "2a", 0, 0, 0.5496], ["Sn", "4b", 0, 0.5, 0.2174]], "relaxed_in": "r²SCAN", "starting_structure": "a guess, made by putting other elements into a known structure and scaling its cell"}, "values": {"plasma_frequency_eV": 4.08, "rms_fermi_velocity_1e5_m_per_s": 8.37, "resistivity_times_mean_free_path_1e-16_ohm_m2": 25.1, "lowest_plasma_frequency_eV": 2.33, "highest_plasma_frequency_eV": 4.72, "resistivity_times_mean_free_path_along_best_axis_1e-16_ohm_m2": 18.9, "resistivity_times_mean_free_path_along_worst_axis_1e-16_ohm_m2": 71.8}, "ground_state": {"method": "r²SCAN", "program": "dft", "energy_above_hull_meV_per_atom": 268, "magnetic_order": "none"}, "notes_on_the_results": {"notes": ["The plasma frequency is 4.72 eV in the ab plane and 2.33 along c, with a root mean square of 4.08. On their own k-mesh, these sums have 0.23 states per eV and atom at the Fermi level.", "The resistivity times λ is 18.9 × 10⁻¹⁶ Ω m² in the ab plane and 71.8 along c, with a harmonic mean of 25.1.", "The remaining notes are on the crystal's structure and ground state.", "The crystal's relaxation moved far from the starting structure."]}, "run_times": {"this_property": ["r²SCAN single point with band energies, 4 runs (5 atoms, 400 k-points): from 13 s (bands at 66 k-points) to 34 s (bands at 320 k-points) on 4 vCPUs (AMD EPYC), summing to 99 s.", "r²SCAN single point with band energies (5 atoms, 400 k-points, bands at 380 k-points): 10 s on 16 vCPUs (AMD EPYC).", "BoltzTraP2, band interpolation and Boltzmann transport, 3 runs (5 atoms, 4 bands): from 8 s (66 irreducible k-points) to 9 s (380 irreducible k-points) on 4 vCPUs (AMD EPYC), summing to 26 s.", "Together these used 11 vCPU-minutes."]}}